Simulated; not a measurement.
{"formula": "ZnMn2Te4", "space_group": "Fd-3m", "property": "surface energy and work function", "of": {"face": "(1 1 0)", "terminations": ["ZnMnTe2, with Te at 1.91 Å beneath it as cut", "Te, with Mn at 0.12 Å beneath it as cut"]}, "method": {"name": "r²SCAN+rVV10 on a slab", "program": "dft", "known_error": "In our r²SCAN tests on four faces of Fe and Ni, work functions were 0.25 to 1.0 eV too low, and Fe's mean surface energy matched measurement; other magnets' are untested."}, "notes": ["The slab was started in the crystal's magnetic order, and no other was tried at the face.", "The surface stress is rough: in our test on one face of a metal, it went from 0.8 to 1.9 N/m with the mesh and the thickness.", "The moments are sizes, for each element's outermost atoms, however deep those lie. Each is within a sphere whose radius is about 0.4 of its atom's shortest bond, so a change in that bond at the face changes the value by that alone.", "The cut breaks 8.6 Mn–Te (2.79 Å) and 2.2 Zn–Te (2.62 Å) bonds per nm², for the two new faces together.", "The slab's two sides differ, so its energy and stress are their means, and any pair of numbers is in the order of the terminations.", "The slab is bare and stoichiometric. A learned potential (PET-OMat) chose its cut and starting positions, from which r²SCAN+rVV10 relaxed it, with its middle held. A reconstruction may have been missed, and no other thickness was tried.", "The values leave out spin–orbit coupling.", "The remaining notes are on the crystal's structure and ground state.", "r²SCAN+rVV10 can give a metal moments that are too large, or that the real one lacks, and can choose the wrong order."], "caution": "Some of these results are doubtful; see the notes after them.", "structure": {"origin_choice": 2, "cell": {"a": 11.463}, "sites": [["Zn", "8a", 0.125, 0.125, 0.125], ["Mn", "16d", 0.5, 0.5, 0.5], ["Te", "32e", 0.2571, 0.2571, 0.2571]], "relaxed_in": "r²SCAN+rVV10", "starting_structure": "a calculated one from the Materials Project", "slab": {"atoms": 42, "thickness_A": 12.2, "surface_cell": {"a": 8.11, "b": 11.46, "gamma": 90.0}}}, "values": {"mean_surface_energy_J_per_m2": 0.55, "work_function_eV": [5.11, 5.12], "mean_tensile_surface_stress_averaged_over_directions_N_per_m": 0.3, "outer_atoms_move_out_from_slab_middle_A": [{"Zn": -0.72, "Mn": -0.3, "Te": 0.21}, {"Te": 0.18}], "moment_within_spheres_of_topmost_atoms_μB": [{"Mn": 4.28}, {"Mn": 4.02}], "their_moment_within_spheres_in_the_crystal_μB": [{"Mn": 4.1}, {"Mn": 4.1}]}, "ground_state": {"method": "r²SCAN+rVV10", "program": "dft", "energy_above_hull_meV_per_atom": 38, "magnetic_order": "ferromagnetic"}, "notes_on_the_results": {"notes": ["Relaxing moves Zn atoms by up to 1.1 Å, so the values are of a face that has rearranged, and may no longer end as it was cut.", "Another cut of this face gives 0.63 J/m², as the mean of its two sides.", "The remaining notes are on the crystal's structure and ground state.", "The Mn ions lie on a symmetry axis and, by a rough count from the net moment, may have their d level partly filled, and no run started from a Jahn–Teller distortion that alternates from ion to ion. So r²SCAN+rVV10 could have missed a gap that needs such a distortion, or an order of the orbitals or charges."]}, "run_times": {"this_property": ["The learned potential PET-OMat, first guess at the structure, which DFT may not use (14 atoms): 13 s on 4 vCPUs (Intel Xeon).", "The learned potential PET-OMat, screening and relaxations of candidate slabs, 3 runs (at most 96 atoms): from 90 s (1 face) to 3.9 min (8 faces) on 16 vCPUs (AMD EPYC), summing to 7.6 min.", "r²SCAN+rVV10 relaxation in a fixed cell, 6 runs (spin-polarised, cell with vacuum): from 52 s (28 atoms, 25 k-points, 4 steps) to 3.9 min (56 atoms, 15 k-points, 5 steps) on 16 vCPUs (AMD EPYC), summing to 16 min.", "r²SCAN+rVV10 single point, 11 runs (spin-polarised): from 57 s (28 atoms, 49 k-points, cell with vacuum) to 5.2 min (56 atoms, 28 k-points, cell with vacuum) on 16 vCPUs (AMD EPYC), summing to 27 min.", "Together these used 13 vCPU-hours.", "These runs were for 6 cuts of its faces together."]}}